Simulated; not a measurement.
{"series": "COH* → OH* + C* on Ru(0001)", "what_changes": "the layer that covers the face", "about": "These values are gathered from the members' own records, and the series may have further members that aren't given here. A pair of members is compared in the methods that have both. The methods disagree on it if two put it in opposite orders, each by more than any stated margin, and it's otherwise too close to tell if one is within that margin. Signs are counted likewise. A percentage is null where the mean size is within the margin. Agreement between methods doesn't show that they're right.", "quantities": [{"quantity": "the top above the reactants, in eV", "methods_and_checks": ["Plane-wave PAW DFT. rev-vdW-DF2 made the structures and vibrations, from starts that learned potentials proposed, and r²SCAN+rVV10, optB88-vdW and RPBE are single points on those structures. optB88-vdW is close kin to rev-vdW-DF2, so their agreement shows little. RPBE has no dispersion, so it binds large fragments too weakly, to the slab and to each other. A star marks what is adsorbed. Energies are electronic, with no zero-point energy unless they say so. PET-MAD ran with D3 dispersion. A covered cell keeps its whole layer, and no barrier to getting through that is counted. Against 15 barriers of small molecules on Ru, Rh, Ir and NiAl, derived from measurements (three are those of functionals that match molecular beams, one of them RPBE), the mean absolute error was 0.41 eV (46% of the mean size) in rev-vdW-DF2, 0.50 (55%) in r²SCAN+rVV10, 0.35 (39%) in optB88-vdW and 0.16 (18%) in RPBE. On average rev-vdW-DF2 put the 7 from the gas 0.56 eV (77%) too low, the 5 splittings on the surface 0.29 eV (31%) too low and the 3 recombinations 0.28 eV (22%) too high. In rev-vdW-DF2, 29 differences between them of over 0.2 eV (0.87 on average) were 58% off, and 86% had the right sign. So rev-vdW-DF2 missed our pass mark (0.2 eV and 25%, with differences under 50% off and 85% right in sign). RPBE met it. Trends between faces are barely tested. No measured case had a halogen, a precursor or a large ligand, or was on Mo or a silicide. That check is of clean faces. Among spectators only two values were checked, water's binding among O on Ru and CO's barrier to burning among O on Rh (with 0.44 of a layer, against the measured 0.5), and the mean absolute error was 0.18 eV (20% of the mean size) in rev-vdW-DF2, 0.33 (37%) in r²SCAN+rVV10, 0.18 (21%) in optB88-vdW and 0.27 (30%) in RPBE. These are too few for a pass."], "members": [{"member": "none", "rev-vdW-DF2": 1.15, "r²SCAN+rVV10": 1.13, "optB88-vdW": 1.13, "RPBE": 1.24}, {"member": "O*, 10 in the cell, or 9.8 a nm²", "note": "Its own record lists doubts.", "rev-vdW-DF2": 2.22, "r²SCAN+rVV10": 2.19, "optB88-vdW": 2.22, "RPBE": 2.36}], "agreement": {"margin": 0.05, "all methods but RPBE": {"on_each_member's_sign": {"agree": 2, "disagree": 0}, "on_each_pair's_order": {"agree": 1, "disagree": 0}}, "all methods": {"on_each_member's_sign": {"agree": 2, "disagree": 0}, "on_each_pair's_order": {"agree": 1, "disagree": 0}}, "r²SCAN+rVV10 against rev-vdW-DF2": {"on_each_member's_sign": {"agree": 2, "disagree": 0}, "on_each_pair's_order": {"agree": 1, "disagree": 0}, "mean_difference": -0.025, "mean_absolute_difference_as_percent_of_the_mean_size": 1.5, "mean_absolute_difference_in_changes_between_members_as_percent_of_their_mean_size": 0.9}, "optB88-vdW against rev-vdW-DF2": {"on_each_member's_sign": {"agree": 2, "disagree": 0}, "on_each_pair's_order": {"agree": 1, "disagree": 0}, "mean_difference": -0.01, "mean_absolute_difference_as_percent_of_the_mean_size": 0.6, "mean_absolute_difference_in_changes_between_members_as_percent_of_their_mean_size": 1.9}, "RPBE against rev-vdW-DF2": {"on_each_member's_sign": {"agree": 2, "disagree": 0}, "on_each_pair's_order": {"agree": 1, "disagree": 0}, "mean_difference": 0.115, "mean_absolute_difference_as_percent_of_the_mean_size": 6.8, "mean_absolute_difference_in_changes_between_members_as_percent_of_their_mean_size": 4.7}}}]}